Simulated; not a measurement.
{"formula": "Sc2Mn3Ir", "space_group": "P6_3/mmc", "property": "magnetic ground state among collinear orders", "method": {"name": "r²SCAN", "program": "dft", "known_error": "On metals of V to Ni other than oxides and halides in our tests, it told rightly whether a magnet has a net moment or is an antiferromagnet in 82 of 96, made strong magnets' net moments 14% too large on average, and gave moments to 13 of 22 that have no magnetic order. Its competing phases and elements may have used any of our builds. Put on one zero, their energies agreed within 0.13 meV per atom in nine of ten, but about one magnetic run in fifty ended in another state."}, "notes": ["The moments are spins alone, and a site's is that within a sphere whose radius is about 0.4 of its atom's shortest bond.", "The values with spin–orbit coupling rest on a further run, with no atom moved and the spins started along c. All the others leave it out.", "The polarisation is averaged over about 0.1 eV.", "Moments that are too large can reverse the polarisation's sign, as they do in iron.", "In our tests r²SCAN made most magnetic metals' net moments too large, a few by over half. A weak moment can be several times too large, and even a large one may not be real.", "r²SCAN's large moments on Mn made several metals' volumes over 5% too large in our tests."], "caution": "Some of these results are doubtful; see the notes after them.", "structure": {"cell": {"a": 5.128, "c": 8.625}, "sites": [["Sc", "4f", "1/3", "2/3", 0.0615], ["Mn", "6h", 0.8317, 0.6634, 0.25], ["Ir", "2a", 0, 0, 0]], "relaxed_in": "r²SCAN", "starting_structure": "a calculated one from the Alexandria database"}, "values": {"magnetic_order": "ferrimagnetic", "kind_of_order_is_decided_in_this_method": false, "net_moment_μB_per_formula_unit": 2.45, "magnetisation_T": 0.29, "site_moments_μB": {"Sc": -0.24, "Mn": [3.26, -3.4], "Ir": 0.09}, "spin_polarisation_at_fermi_level_percent": 5, "with_spin_orbit": {"sizes_of_spin_moments_μB": {"Sc": 0.23, "Mn": {"from": 3.25, "to": 3.39}}, "net_spin_moment_μB_per_formula_unit": 2.45}, "without_it_on_the_same_k_points": {"sizes_of_spin_moments_μB": {"Sc": 0.24, "Mn": {"from": 3.25, "to": 3.4}}, "net_spin_moment_μB_per_formula_unit": 2.42}, "list_of_orders": [{"order": "spins opposed in 2/3 of the Mn–Mn pairs at 2.60 Å, 2/3 at 2.63 Å, 1/3 at 4.50 Å and 2/3 at 5.20 Å", "energy_meV_per_magnetic_atom": -160}, {"order": "spins opposed in 2/3 of the Mn–Mn pairs at 2.60 Å, 2/3 at 2.63 Å, 2/3 at 4.50 Å and 1/3 at 5.20 Å", "energy_meV_per_magnetic_atom": -158}, {"order": "spins opposed in 2/3 of the Mn–Mn pairs at 2.60 Å, none at 2.63 Å, all at 4.50 Å and 5/9 at 5.20 Å", "energy_meV_per_magnetic_atom": -158}, {"order": "the ground state's order (spins opposed in 2/3 of the Mn–Mn pairs at 2.60 Å, 2/3 at 2.63 Å, 2/3 at 4.50 Å and none at 5.20 Å)", "energy_meV_per_magnetic_atom": -157}, {"order": "parallel spins on Mn with Sc opposed", "energy_meV_per_magnetic_atom": 0}]}, "ground_state": {"method": "r²SCAN", "program": "dft", "energy_above_hull_meV_per_atom": 20}, "notes_on_the_results": {"notes": ["By their coarse meshes of k-points, the list's energies can be several meV off.", "The crystal lies 20 meV per atom above another structure of this formula, one from Alexandria in space group C2/m.", "The magnetic order is undecided, since the lowest states are too close to rank with confidence. One of them has opposed spins and no net moment, and the values are for another. Spins are opposed in 2/3 of the Mn–Mn pairs at 2.54 Å and in 2/3 at 2.59 Å.", "This is the lowest state found from 15 collinear starts. The list's distances and energies, per Mn, are from rougher runs with fewer k-points, on the structure relaxed from parallel spins. With the two compared states relaxed and with the full k-points, this state lies 191 meV per Mn below the state whose large Mn spins are parallel. The order that is lowest in the list ends 0.4 meV per Mn above this one. The list leaves out further states, from −144 up.", "By our own fit to the orders' energies, the Mn–Mn pairs at 2.60 Å favour opposed spins, yet this order has 1/3 of them parallel. So a non-collinear order, which this search leaves out, may be lower.", "In its magnetic order, a distortion strains the crystal by up to 2.5% and shifts atoms by up to 0.04 Å, which is averaged out in the structure that is given."]}}